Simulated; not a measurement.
{"formula": "Ti2NbGa", "space_group": "Cmcm", "property": "orbital make-up of the electronic states", "method": {"name": "r²SCAN, with Löwdin's projections of the states", "program": "our DFT code", "known_error": "In our tests on 61 crystals, our DFT code and VASP agreed within 0.05 eV on a centre and 1 point on a share nine times in ten, but another choice of orbitals often changes a share by 10 to 60% of itself, and typically moves a centre by 0.1 eV, or by 0.3 for an early metal's d and 0.7 for a metal's p."}, "notes": ["Our DFT code projects the states on free atoms' orbitals, made orthogonal by Löwdin's method, and our own script averages over energy, so counts and shares are approximate.", "A shell's centre is the mean energy of the middle 80% of its filled states, over all its element's atoms, and its marks are the means around their 10% and 90% points. Its count includes its share of the bonds, so a formally empty shell has one too.", "Energies are from the Fermi level, and states are counted down to −17 eV. A shell may have gaps between its marks, so its centre is a mean and needn't be a level. Weight in a distant band can pull a mark far out, and the centre too.", "Densities of states are of both spins, and are converged to about 5%, except beside narrow peaks and in dips. Those at the Fermi level are averaged over about 0.1 eV, so beside a steep edge they take in its tail.", "The rest of the states lies in shells that aren't named, such as most elements' outer s, or in no orbital, as between the atoms. Most metals' empty p shells aren't projected on, so their neighbours' counts and shares take in part of that weight."], "values": {"filled_shells": {"Ti 3d": {"electrons_per_atom": 2.9, "centre_eV": -1.31, "lower_mark_eV": -3.4, "upper_mark_eV": -0.2}, "Nb 4d": {"electrons_per_atom": 4.5, "centre_eV": -1.49, "lower_mark_eV": -3.6, "upper_mark_eV": -0.4}, "Ga 4s": {"electrons_per_atom": 1.2, "centre_eV": -6.84, "lower_mark_eV": -7.9, "upper_mark_eV": -4.1}, "Ga 4p": {"electrons_per_atom": 2.6, "centre_eV": -2.41, "lower_mark_eV": -4.2, "upper_mark_eV": -0.7}}, "states_at_the_fermi_level_per_eV_per_atom": 0.78, "mean_states_per_eV_per_atom_in_ranges_from_the_fermi_level": {"−1.5 to 0 eV": 1.21, "−0.3 to 0 eV": 0.97, "0 to 0.3 eV": 0.77, "0 to 1.5 eV": 0.77}, "shares_at_the_fermi_level_percent": {"Ti 3d": 61, "Nb 4d": 23, "Ga 4p": 10, "the rest": 6}, "states_at_the_fermi_level_per_eV_per_atom_of_its_element": {"Ti 3d": 0.94, "Nb 4d": 0.71, "Ga 4s": 0.014, "Ga 4p": 0.31}}, "structure": {"cell": {"a": 6.038, "b": 9.35, "c": 4.639}, "sites": [["Ti", "8g", 0.2348, 0.1003, 0.25], ["Nb", "4c", 0, 0.3648, 0.25], ["Ga", "4c", 0, 0.8378, 0.25]], "relaxed_in": "r²SCAN", "starting_structure": "a calculated one, made by putting other elements into a structure from the Materials Project or the Crystallography Open Database and relaxing it with the learned potential PET-OMat"}, "ground_state": {"method": "r²SCAN", "program": "our DFT code", "energy_above_hull_meV_per_atom": 0, "magnetic_order": "none"}, "notes_on_the_results": {"notes": ["Within 1.5 eV of the Fermi level the density of states, per eV and atom and averaged over about 0.1 eV, is highest (1.84) at −0.85 eV. It stays above half of that from −1.53 to −0.12 eV, which reaches beyond those 1.5 eV. Within 1.5 eV of the Fermi level it is lowest (0.44) at +0.70 eV."]}, "run_times": {"this_property": ["Our DFT code, r²SCAN single point with density of states (8 atoms, 392 k-points, 2,366-point k-mesh for the density of states): 19 s on 16 vCPUs (AMD EPYC)."]}}